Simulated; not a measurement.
{"formula": "Ni2SiO4", "space_group": "Fd-3m", "property": "surface energy and band edges", "of": {"face": "(1 1 1)", "termination": "half a plane of Ni, with 4 O at 1.21 Å beneath it as cut"}, "method": {"name": "r²SCAN+U (U = 2.4 eV on Ni) on a slab, with HSE06 for the band edges that are marked so", "program": "dft", "known_error": "Magnets with a gap are untested, and on ten faces of other crystals ionisation energies were on average 0.8 eV too low in r²SCAN and 0.4 eV off in HSE06, and up to 1.7 and 1.1 too low. No slab in those tests had a U."}, "notes": ["The slab was started in the crystal's magnetic order, and no other was tried at the face.", "The band edges are the crystal's own, and leave out the face's states in the gap.", "The moments are sizes, for each element's outermost atoms, however deep those lie. Each is within a sphere whose radius is about 0.4 of its atom's shortest bond, so a change in that bond at the face changes the value by that alone.", "The cut leaves half of one plane on each side, and a face that ends in a whole plane can have very different values.", "The cut breaks 32.0 Ni–O (2.07 Å) bonds per nm², for the two new faces together.", "With a U, the d or f electrons at a face may have several states, and no other was sought.", "The slab is bare and stoichiometric. A learned potential (PET-OMat) chose its cut and starting positions, from which r²SCAN+U relaxed it, with its middle held. A reconstruction may have been missed.", "The remaining notes are on the crystal's structure and ground state.", "The measured crystal that matches it was made under high pressure, and may be only metastable at normal pressure.", "In our tests on oxides of divalent Mn or Ni, the gap in r²SCAN with a U was mostly too narrow, by up to 1.8 eV.", "r²SCAN+U can choose the wrong magnetic order, or give one to a crystal that really has none."], "caution": "Some of these results are doubtful; see the notes after them.", "structure": {"origin_choice": 2, "cell": {"a": 8.057}, "sites": [["Ni", "16c", 0, 0, 0], ["Si", "8b", 0.375, 0.375, 0.375], ["O", "32e", 0.2563, 0.2563, 0.2563]], "relaxed_in": "r²SCAN+U (U = 2.4 eV on Ni)", "starting_structure": "a measured one from the Crystallography Open Database", "slab": {"atoms": 140, "thickness_A": 23.3, "surface_cell": {"a": 5.7, "b": 9.87, "gamma": 90.0}}}, "values": {"surface_energy_J_per_m2": 2.01, "ionisation_energy_eV": 4.62, "electron_affinity_eV": 0.94, "ionisation_energy_hse06_eV": 5.18, "electron_affinity_hse06_eV": 0.25, "gap_at_face_eV": 1.65, "filled_surface_states_above_valence_top_eV": 0.14, "empty_surface_states_below_conduction_bottom_eV": 1.89, "tensile_surface_stress_averaged_over_directions_N_per_m": -1.1, "outer_atoms_move_out_from_slab_middle_A": {"Ni": -0.43}, "moment_within_spheres_of_topmost_atoms_μB": {"Ni": 1.52}, "their_moment_within_spheres_in_the_crystal_μB": {"Ni": 1.7}}, "ground_state": {"method": "r²SCAN+U", "program": "dft", "energy_above_hull_meV_per_atom": 0, "magnetic_order": "antiferromagnetic"}, "notes_on_the_results": {"notes": ["Relaxing moves Ni atoms by up to 1.6 Å, so the values are of a face that has rearranged, and may no longer end as it was cut."]}, "run_times": {"this_property": ["The learned potential PET-OMat, first guess at the structure, which DFT may not use (28 atoms): 13 s on 4 vCPUs (AMD EPYC).", "The learned potential PET-OMat, screening and relaxations of candidate slabs, 4 runs: from 87 s (at most 96 atoms, 1 face) to 8.1 min (at most 200 atoms, 4 faces) on 16 vCPUs, summing to 16 min.", "r²SCAN+U relaxation in a fixed cell, 6 runs (spin-polarised, cell with vacuum): from 4.1 min (56 atoms, 6 k-points, 6 steps) to 19 min (140 atoms, 6 k-points, 4 steps) on 16 vCPUs (AMD EPYC), summing to 58 min.", "r²SCAN+U single point, 8 runs (spin-polarised, cell with vacuum): from 68 s (56 atoms, 6 k-points) to 17 min (84 atoms, 12 k-points) on 16 vCPUs, summing to 53 min.", "r²SCAN+U single point, 3 runs (28 atoms, spin-polarised): from 2.3 min (48 k-points) to 3.7 min (72 k-points) on 4 vCPUs (AMD EPYC), summing to 9.2 min.", "r²SCAN+U single point (140 atoms, 12 k-points, spin-polarised, cell with vacuum): 28 min on 32 vCPUs (AMD EPYC).", "r²SCAN+U single point with band energies (84 atoms, 16 k-points, bands at 28 k-points, spin-polarised, cell with vacuum): 11 min on 16 vCPUs (AMD EPYC).", "r²SCAN+U single point with band energies (28 atoms, 32 k-points, bands at 1 k-point, spin-polarised): 1.7 min on 4 vCPUs (AMD EPYC).", "r²SCAN+U single point with band energies, 2 runs (12 k-points, bands at 22 k-points, spin-polarised, cell with vacuum): 5.5 min (84 atoms) and 49 min (140 atoms) on 32 vCPUs.", "HSE06 single point, 3 runs (spin-polarised): from 1.7 min (28 atoms, 32 k-points) to 36 min (56 atoms, 6 k-points, cell with vacuum) on 16 vCPUs (AMD EPYC), summing to 62 min.", "HSE06 single point (84 atoms, 6 k-points, spin-polarised, cell with vacuum): 43 min on 32 vCPUs (AMD EPYC).", "Together these used 121 vCPU-hours.", "These runs were for 3 cuts of its faces together."]}}